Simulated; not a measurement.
{"conductor": "WC (WC type)", "boundary": "(50-52) twin boundary", "disorientation_deg": 39, "series": ["The resistance of grain boundaries in WC (WC type): twins by 180° on planes through [1-210]", "The resistance of the (50-52) twin boundary in WC type conductors"], "method": "Landauer transmission at zero bias between two semi-infinite perfect crystals, from plane-wave PAW DFT in our DFT code, in r²SCAN, PBEsol, LAK (the meta-GGA of Lebeda, Aschebrock and Kümmel) and PBEsol+SOC (with spin–orbit coupling), all on one structure. The junction's potential comes from a slab of 288 atoms, with about 25 Å or more of each crystal, k-points that span 57 Å or more, Fermi–Dirac occupations at 300 K and no search for lower electronic states. Each crystal's potential comes from a bulk run of its own. The plane waves fade out smoothly around 390 eV in r²SCAN, 390 eV in PBEsol, 570 eV in LAK and 390 eV in PBEsol+SOC. The conductance per area, G, is averaged over the electrons' energies at 300 K, with the atoms at rest, and is summed over 668 inequivalent k-points in r²SCAN, which the program refined. With G₁ and G₂ the perfect crystals' ballistic conductances, the specific resistance is 1/G − (1/G₁ + 1/G₂)/2, a formula that takes the arriving electrons' directions to be randomised. 1 fΩ m² is 10⁻¹⁵ Ω m². In r²SCAN, PBEsol, LAK and PBEsol+SOC we left out the program's second self-consistent run, at 300 K and on refined k-points.", "structure_found_by": "The clean boundary is flat, ordered and at 0 K. 3,917 trials on interatomic potentials, ranked by the learned potential PET-MAD, proposed its forms, at the crystal's own composition. r²SCAN relaxed the best in a periodic bicrystal, whose boundaries are about 13 Å apart, and this is the lowest that ended soundly, or the simplest that ties with it. It was then set between two perfect crystals at r²SCAN's lattice, which were held at the offset of that bicrystal's grains, and r²SCAN relaxed the 19 Å between them again, in a slab with about 7 Å or more of each.", "tests": "On 15 ordered grain boundaries in 11 conductors, 25 Å of each crystal in the slab changed the resistance by at most 0.5%. Relaxing a region about 10 Å thicker around each of those boundaries changed its resistance by at most 2%. As a second code, SIESTA with TBtrans repeated 200 of our smaller ordered boundaries in PBEsol, on the same structures and by the same formula. Of those, 95 had a guest, and 183 were drawn at random. It gave no result on 2 more. Our DFT code's whole resistance differed from SIESTA's by a median 1.3%, and by at most 20%.", "lab_check": "We found no usable measurement of the resistance of a boundary or fault in such a compound. On elemental metals' clean boundaries this method missed its lab check, as in earlier studies, since real polycrystals resisted up to several times as much.", "results": {"r²SCAN": {"specific_resistance_fOhm_m2": 11.3, "conductance_per_fOhm_m2": 0.06685, "perfect_crystal's_ballistic_conductance_per_fOhm_m2": 0.272, "percent_of_channels_reflected": 75.5, "program's_estimate_of_the_k_sum's_error_in_the_conductance_percent": 0.8}, "PBEsol": {"specific_resistance_fOhm_m2": 9.4, "conductance_per_fOhm_m2": 0.07887, "perfect_crystal's_ballistic_conductance_per_fOhm_m2": 0.305, "percent_of_channels_reflected": 74.1, "program's_estimate_of_the_k_sum's_error_in_the_conductance_percent": 0.8}, "LAK": {"specific_resistance_fOhm_m2": 13.6, "conductance_per_fOhm_m2": 0.05423, "perfect_crystal's_ballistic_conductance_per_fOhm_m2": 0.206, "percent_of_channels_reflected": 73.7, "program's_estimate_of_the_k_sum's_error_in_the_conductance_percent": 0.8}, "PBEsol+SOC": {"specific_resistance_fOhm_m2": 9.99, "conductance_per_fOhm_m2": 0.0735, "perfect_crystal's_ballistic_conductance_per_fOhm_m2": 0.277, "percent_of_channels_reflected": 73.4, "program's_estimate_of_the_k_sum's_error_in_the_conductance_percent": 0.8}}, "range_across_methods_as_percent_of_their_mean": 37.9, "resistivity_that_one_such_boundary_across_a_line_every_10_nm_would_add_uOhm_cm": {"r²SCAN": 113, "PBEsol": 94.0, "LAK": 136, "PBEsol+SOC": 99.9}, "copper_calculated_likewise": {"boundary": "Σ5 (210)[001] symmetric tilt boundary", "specific_resistance_fOhm_m2": {"r²SCAN": 0.142, "PBEsol": 0.14, "LAK": 0.146}, "this_boundary's_over_that": {"r²SCAN": 80, "PBEsol": 67, "LAK": 93}}, "the_boundary": {"about": "In r²SCAN, for the clean boundary in the periodic bicrystal. A bond joins unlike atoms within 2.75 Å. An atom is disturbed if its neighbours lie, as a root mean square, over a tenth of the shortest bond from their places in either grain.", "lattice_constants_A": [2.913, 2.913, 2.836], "energy_J_m2": 3.599, "excess_volume_A3_per_A2": 0.16, "repeat's_area_A2": 43.8, "the_boundary's_plane_is": "no mirror or glide plane", "disturbed_atoms_per_nm2": 45.6, "net_bonds_missing_per_nm2": 6.8, "shortest_distances_A": {"bicrystal": {"C–C": 1.45, "C–W": 2.1, "W–W": 2.64}, "bulk": {"C–C": 2.84, "C–W": 2.2, "W–W": 2.84}}}, "its_electrons": {"method": "r²SCAN", "percent_reflected_at_0.15_eV_below_the_Fermi_level_at_it_and_0.15_eV_above": [68, 76, 73], "least_and_most_Bader_charge_e": {"between_the_crystals": {"C": [-1.52, -0.93], "W": [0.99, 1.59]}, "in_the_lower_crystal": {"C": -1.49, "W": 1.49}}}, "structure": {"repeat_in_the_plane_A": [[2.9127, 0.0, 0.0], [0.0, 15.0493, 0.0]], "lower_crystal": {"fills_the_heights_below_A": 3.147, "vectors_A": [[-2.9127, 0.0, 0.0], [0.0, -15.0493, 0.0], [1.4563, 6.1888, 0.4753]], "atoms_A": [["W", 2.184, 8.496, 6.316], ["C", 0.728, 7.442, 7.584]]}, "atoms_between_A": [["C", 2.184, 11.945, 3.298], ["W", 2.184, 1.467, 3.471], ["C", 0.728, 3.08, 3.792], ["W", 0.728, 7.641, 3.932], ["C", 2.184, 9.264, 4.243], ["W", 2.184, 13.85, 4.414], ["C", 0.728, 0.42, 4.74], ["W", 0.728, 4.968, 4.901], ["C", 2.184, 6.579, 5.207], ["W", 2.184, 11.174, 5.344], ["C", 0.728, 12.798, 5.667], ["W", 0.728, 2.31, 5.871], ["C", 2.184, 3.914, 6.193], ["W", 2.184, 8.48, 6.284], ["C", 0.728, 10.116, 6.581], ["W", 0.728, 14.704, 6.797], ["C", 2.184, 1.268, 7.151], ["W", 2.184, 5.796, 7.28], ["C", 0.728, 7.405, 7.557], ["W", 0.728, 12.039, 7.711], ["C", 2.184, 13.666, 8.058], ["W", 2.184, 3.143, 8.296], ["W", 0.728, 9.33, 8.592], ["C", 0.728, 4.742, 8.608], ["C", 2.184, 10.984, 8.913], ["W", 2.184, 0.491, 9.228], ["C", 0.728, 2.099, 9.616], ["W", 0.728, 6.634, 9.626], ["C", 2.184, 8.245, 9.829], ["W", 2.184, 12.932, 10.108], ["C", 0.728, 14.55, 10.431], ["W", 0.728, 3.966, 10.697], ["W", 2.184, 10.148, 10.834], ["C", 2.184, 5.577, 11.067], ["C", 0.728, 11.778, 11.208], ["W", 0.728, 1.283, 11.764], ["W", 2.184, 7.616, 11.857], ["C", 2.184, 2.935, 12.14], ["C", 0.728, 9.165, 12.167], ["W", 2.184, 11.855, 12.846], ["W", 0.728, 5.561, 13.057], ["C", 0.728, 10.253, 13.131], ["C", 2.184, 3.96, 13.246], ["W", 2.184, 14.477, 13.596], ["C", 0.728, 12.911, 13.999], ["W", 0.728, 8.243, 14.195], ["C", 2.184, 6.607, 14.358], ["W", 2.184, 2.05, 14.44], ["C", 0.728, 0.447, 14.852], ["W", 0.728, 10.921, 15.127], ["W", 2.184, 4.695, 15.428], ["C", 2.184, 9.296, 15.436], ["C", 0.728, 3.089, 15.737], ["W", 0.728, 13.617, 16.016], ["C", 2.184, 11.989, 16.357], ["W", 2.184, 7.366, 16.479], ["C", 0.728, 5.743, 16.736], ["W", 0.728, 1.224, 16.899], ["C", 2.184, 14.661, 17.258], ["W", 2.184, 10.064, 17.462], ["C", 0.728, 8.434, 17.752], ["W", 0.728, 3.875, 17.848], ["C", 2.184, 2.269, 18.172], ["W", 2.184, 12.75, 18.388], ["C", 0.728, 11.125, 18.709], ["W", 0.728, 6.536, 18.834], ["C", 2.184, 4.919, 19.133], ["W", 2.184, 0.376, 19.308], ["C", 0.728, 13.805, 19.639], ["W", 0.728, 9.214, 19.805], ["C", 2.184, 7.592, 20.107], ["W", 2.184, 3.036, 20.25], ["C", 0.728, 1.423, 20.574], ["W", 0.728, 11.896, 20.752], ["C", 2.184, 10.275, 21.065], ["W", 2.184, 5.701, 21.211], ["C", 0.728, 4.085, 21.526], ["W", 0.728, 14.572, 21.691]], "upper_crystal": {"fills_the_heights_above_A": 21.848, "vectors_A": [[2.9127, 0.0, 0.0], [0.0, 15.0493, 0.0], [-1.4563, -6.1888, 0.4753]], "atoms_A": [["W", 0.728, 6.553, 18.837], ["C", 2.184, 7.607, 20.105]]}}, "run_times": ["r²SCAN relaxation between two leads, in our DFT code (136 atoms): 217 s on 32 vCPUs (Intel Xeon).", "r²SCAN transmission in our DFT code (288 atoms): 261 s on one H100.", "PBEsol transmission in our DFT code (288 atoms): 281 s on one H100.", "LAK transmission in our DFT code (288 atoms): 360 s on one H100.", "PBEsol+SOC transmission in our DFT code (288 atoms): 1,640 s on one H100."]}